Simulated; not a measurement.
{"formula": "Ta3Nb2Fe2", "space_group": "I4/mmm", "property": "electric field gradients and quadrupole couplings", "method": {"name": "r²SCAN", "program": "dft", "known_error": "In our tests on 74 crystals, none a known magnet or with a U, 83 quadrupole couplings lay typically 10% from the measured ones, but small ones can be far off, and in four salts with nearly degenerate d orbitals Fe's Mössbauer splittings were mostly 1.6 to 3 times too large."}, "notes": ["The gradients are for atoms at rest. Vzz is the tensor's principal value of largest size. A coupling is the size of eQVzz/h, for the isotope's tabulated quadrupole moment Q (Stone, IAEA, INDC(NDS)-0833, 2021). A site's number counts its element's sites in the structure's order.", "Spin–orbit coupling is left out, which can move the gradients at and beside Ta. In our tests it moved some heavy elements' by next to nothing, and Bi's in Bi₂Se₃ by over half.", "The gradients are those of the magnetic state, whose order, uneven filling of the orbitals or slight distortion can give a site a gradient or an asymmetry that the structure's symmetry forbids. Where it makes a site's atoms differ, the largest is given. An NQR line leaves out the hyperfine field of that order, which would split it.", "The remaining notes are on the crystal's structure and ground state.", "r²SCAN puts the magnetic metals Cr, Fe and Co too low in energy beside many of their compounds, so one that has been made can seem unstable, most of all where that element is among its competing phases.", "r²SCAN can give a metal moments that are too large, or that the real one lacks, and can choose the wrong order."], "caution": "Some of these results are doubtful; see the notes after them.", "structure": {"cell": {"a": 3.172, "c": 22.163}, "sites": [["Ta", "2a", 0, 0, 0], ["Ta", "4e", 0, 0, 0.1343], ["Nb", "4e", 0, 0, 0.2869], ["Fe", "4e", 0, 0, 0.434]], "relaxed_in": "r²SCAN", "starting_structure": "a calculated one from the Alexandria database"}, "values": {"sites": {"Ta1": {"Vzz_1e21_V_per_m2": 8.28, "asymmetry": 0.0, "isotope": "181Ta", "quadrupole_coupling_size_MHz": 635, "highest_NQR_line_MHz": 136}, "Ta2": {"Vzz_1e21_V_per_m2": 4.9, "asymmetry": 0.0, "isotope": "181Ta", "quadrupole_coupling_size_MHz": 375, "highest_NQR_line_MHz": 80.4}, "Nb": {"Vzz_1e21_V_per_m2": 3.37, "asymmetry": 0.0, "Vzz_axis": "along c", "isotope": "93Nb", "quadrupole_coupling_size_MHz": 26.1, "highest_NQR_line_MHz": 4.35}, "Fe": {"Vzz_1e21_V_per_m2": -2.49, "asymmetry": 0.0}}}, "ground_state": {"method": "r²SCAN", "program": "dft", "energy_above_hull_meV_per_atom": 50, "magnetic_order": "antiferromagnetic"}, "notes_on_the_results": {"notes": ["By Löwdin's projections, Nb's d orbitals hold 4.47 electrons, and dxy + dx²−y² − (dxz + dyz)/2 − dz² is +0.01, with z along the axis of Vzz. These counts move charge from anions to cations, so they compare only between sites with like neighbours, and to about 0.03 electron. A positive imbalance makes Vzz more positive, but uneven p orbitals, which aren't counted, often outweigh it.", "At Ta1, Ta2 and Fe, a coarser mesh of k-points may change the gradient by up to a quarter, or by 0.04 × 10²¹ V/m² where it is small."]}, "run_times": {"this_property": ["r²SCAN single point with electric field gradients, 2 runs (7 atoms, spin-polarised): 50 s (1,600 k-points) and 1.9 min (3,888 k-points) on 16 vCPUs (AMD EPYC).", "r²SCAN single point (7 atoms, 1,024 k-points, spin-polarised): 3.0 min on 4 vCPUs (AMD EPYC).", "Together these used 55 vCPU-minutes."]}}